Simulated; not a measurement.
{"series": "Core levels of the products of the adsorption of GaEt3 on the metals, nitrides and oxides that meet in selective deposition", "what_changes": "the surface", "about": "These values are gathered from the members' own records, and the series may have further members that aren't given here. A pair of members is compared in the methods that have both. The methods disagree on it if two put it in opposite orders, each by more than any stated margin, and it's otherwise too close to tell if one is within that margin. Signs are counted likewise. A percentage is null where the mean size is within the margin. Agreement between methods doesn't show that they're right.", "quantities": [{"quantity": "Ga 2p3/2 binding energy from the Fermi level, in eV", "methods_and_checks": ["Plane-wave PAW DFT in VASP 6.6.1, as the difference of total energies with and without a core hole, corrected on a surface for the hole's periodic images. Each functional takes the same structure, which r²SCAN+rVV10 in our DFT code relaxed, mostly from a learned potential's proposal. Each element's binding energies are tied to one measured line, so the functionals' agreement on their size shows little, and it's their changes between members that test them. The runs have a frozen core, and on our test molecules r²SCAN's 2p shifts of Al, Si, P and S were on average 6 to 7% larger than all-electron PySCF's, by up to 0.6 eV, and some metals' were off by as large a share or more. A small shift whose initial- and final-state parts nearly cancel can be off by a larger one. A member with unlike atoms of an element gives the sort that its note names. Unless the quantity names an element, that atom can be of another element from one member to the next, as the one that binds comes first. Outside metals each face has its own zero, its vacuum level, so a change of binding energy between faces includes that of their potentials, and spectra wouldn't show it as it stands. Members can differ in their site and coverage, and their own records have the known errors."], "members": [{"member": "bare Co(0001)", "note": "2p3/2 of Ga in C4H10Ga, bonded to 2 C, and to 3 Co of the surface; its sort is unchecked against measurements", "r²SCAN": 1116.02, "RPBE": 1116.01, "PBEsol": 1115.96}, {"member": "bare Ru(0001)", "note": "2p3/2 of Ga in C2H5Ga, bonded to C, and to 3 Ru of the surface; its sort is unchecked against measurements", "r²SCAN": 1115.92, "RPBE": 1115.97, "PBEsol": 1115.95}, {"member": "Ru(0001), with a quarter layer of O in hcp hollows (2×2)", "note": "2p3/2 of Ga in C4H10Ga, bonded to 2 C, and to 3 Ru of the surface; its sort is unchecked against measurements", "r²SCAN": 1115.92, "RPBE": 1115.93, "PBEsol": 1115.89}, {"member": "bare Mo(110)", "note": "2p3/2 of Ga in C4H10Ga, bonded to 2 C, and to 4 Mo of the surface; its sort is unchecked against measurements", "r²SCAN": 1115.99, "RPBE": 1116.02, "PBEsol": 1116.0}, {"member": "Mo(110), with half a layer of O in threefold hollows (2×1)", "note": "2p3/2 of Ga in C4H10Ga, bonded to 2 C, and to 2 O of the surface; its sort is unchecked against measurements", "r²SCAN": 1117.32, "RPBE": 1117.25, "PBEsol": 1117.16}, {"member": "bare W(110)", "note": "2p3/2 of Ga in C4H10Ga, bonded to 2 C, and to 4 W of the surface; its sort is unchecked against measurements", "r²SCAN": 1116.07, "RPBE": 1116.08, "PBEsol": 1116.06}], "agreement": {"margin": 0.1, "all methods": {"on_each_member's_sign": {"agree": 6, "disagree": 0}, "on_each_pair's_order": {"agree": 7, "disagree": 0, "too_close_to_tell": 8}}, "RPBE against r²SCAN": {"on_each_member's_sign": {"agree": 6, "disagree": 0}, "on_each_pair's_order": {"agree": 7, "disagree": 0, "too_close_to_tell": 8}, "mean_difference": 0.00333, "mean_absolute_difference_as_percent_of_the_mean_size": 0.0, "mean_absolute_difference_in_changes_between_members_as_percent_of_their_mean_size": 9.6}, "PBEsol against r²SCAN": {"on_each_member's_sign": {"agree": 6, "disagree": 0}, "on_each_pair's_order": {"agree": 7, "disagree": 0, "too_close_to_tell": 8}, "mean_difference": -0.0367, "mean_absolute_difference_as_percent_of_the_mean_size": 0.0, "mean_absolute_difference_in_changes_between_members_as_percent_of_their_mean_size": 15.8}}}, {"quantity": "shift from free GaEt3's Ga bonded to 3 C, in eV", "methods_and_checks": ["Plane-wave PAW DFT in VASP 6.6.1, as the difference of total energies with and without a core hole, corrected on a surface for the hole's periodic images. Each functional takes the same structure, which r²SCAN+rVV10 in our DFT code relaxed, mostly from a learned potential's proposal. Each element's binding energies are tied to one measured line, so the functionals' agreement on their size shows little, and it's their changes between members that test them. The runs have a frozen core, and on our test molecules r²SCAN's 2p shifts of Al, Si, P and S were on average 6 to 7% larger than all-electron PySCF's, by up to 0.6 eV, and some metals' were off by as large a share or more. A small shift whose initial- and final-state parts nearly cancel can be off by a larger one. A member with unlike atoms of an element gives the sort that its note names. Unless the quantity names an element, that atom can be of another element from one member to the next, as the one that binds comes first. Outside metals each face has its own zero, its vacuum level, so a change of binding energy between faces includes that of their potentials, and spectra wouldn't show it as it stands. Members can differ in their site and coverage, and their own records have the known errors."], "members": [{"member": "bare Co(0001)", "note": "2p3/2 of Ga in C4H10Ga, bonded to 2 C, and to 3 Co of the surface; counted from free GaEt3's Ga bonded to 3 C; its sort is unchecked against measurements", "r²SCAN": -1.73, "RPBE": -1.82, "PBEsol": -1.6}, {"member": "bare Ru(0001)", "note": "2p3/2 of Ga in C2H5Ga, bonded to C, and to 3 Ru of the surface; counted from free GaEt3's Ga bonded to 3 C; its sort is unchecked against measurements", "r²SCAN": -1.79, "RPBE": -1.78, "PBEsol": -1.54}, {"member": "Ru(0001), with a quarter layer of O in hcp hollows (2×2)", "note": "2p3/2 of Ga in C4H10Ga, bonded to 2 C, and to 3 Ru of the surface; counted from free GaEt3's Ga bonded to 3 C; its sort is unchecked against measurements", "r²SCAN": -1.63, "RPBE": -1.66, "PBEsol": -1.47}, {"member": "bare Mo(110)", "note": "2p3/2 of Ga in C4H10Ga, bonded to 2 C, and to 4 Mo of the surface; counted from free GaEt3's Ga bonded to 3 C; its sort is unchecked against measurements", "r²SCAN": -2.14, "RPBE": -2.15, "PBEsol": -1.92}, {"member": "Mo(110), with half a layer of O in threefold hollows (2×1)", "note": "2p3/2 of Ga in C4H10Ga, bonded to 2 C, and to 2 O of the surface; counted from free GaEt3's Ga bonded to 3 C; its sort is unchecked against measurements", "r²SCAN": -0.35, "RPBE": -0.46, "PBEsol": -0.34}, {"member": "bare W(110)", "note": "2p3/2 of Ga in C4H10Ga, bonded to 2 C, and to 4 W of the surface; counted from free GaEt3's Ga bonded to 3 C; its sort is unchecked against measurements", "r²SCAN": -1.78, "RPBE": -1.84, "PBEsol": -1.68}], "agreement": {"margin": 0.1, "all methods": {"on_each_member's_sign": {"agree": 6, "disagree": 0}, "on_each_pair's_order": {"agree": 10, "disagree": 0, "too_close_to_tell": 5}}, "RPBE against r²SCAN": {"on_each_member's_sign": {"agree": 6, "disagree": 0}, "on_each_pair's_order": {"agree": 11, "disagree": 0, "too_close_to_tell": 4}, "mean_difference": -0.0483, "mean_absolute_difference_as_percent_of_the_mean_size": 3.3, "mean_absolute_difference_in_changes_between_members_as_percent_of_their_mean_size": 9.2}, "PBEsol against r²SCAN": {"on_each_member's_sign": {"agree": 6, "disagree": 0}, "on_each_pair's_order": {"agree": 10, "disagree": 0, "too_close_to_tell": 5}, "mean_difference": 0.145, "mean_absolute_difference_as_percent_of_the_mean_size": 9.2, "mean_absolute_difference_in_changes_between_members_as_percent_of_their_mean_size": 16.8}}}, {"quantity": "C 1s binding energy from the Fermi level, in eV", "methods_and_checks": ["Plane-wave PAW DFT in VASP 6.6.1, as the difference of total energies with and without a core hole, corrected on a surface for the hole's periodic images. Each functional takes the same structure, which r²SCAN+rVV10 in our DFT code relaxed, mostly from a learned potential's proposal. Each element's binding energies are tied to one measured line, so the functionals' agreement on their size shows little, and it's their changes between members that test them. The runs have a frozen core, and on our test molecules r²SCAN's 2p shifts of Al, Si, P and S were on average 6 to 7% larger than all-electron PySCF's, by up to 0.6 eV, and some metals' were off by as large a share or more. A small shift whose initial- and final-state parts nearly cancel can be off by a larger one. A member with unlike atoms of an element gives the sort that its note names. Unless the quantity names an element, that atom can be of another element from one member to the next, as the one that binds comes first. Outside metals each face has its own zero, its vacuum level, so a change of binding energy between faces includes that of their potentials, and spectra wouldn't show it as it stands. Members can differ in their site and coverage, and their own records have the known errors."], "members": [{"member": "bare Co(0001)", "note": "1s of C in C2H5, bonded to 2 H and C, and to 3 Co of the surface; its sort is unchecked against measurements", "r²SCAN": 283.9, "RPBE": 284.03, "PBEsol": 284.12}, {"member": "bare Ru(0001)", "note": "1s of C in C2H5, bonded to 2 H and C, and to 3 Ru of the surface; its sort is unchecked against measurements", "r²SCAN": 284.46, "RPBE": 284.51, "PBEsol": 284.61}, {"member": "Ru(0001), with a quarter layer of O in hcp hollows (2×2)", "note": "1s of C in C2H5, bonded to 2 H and C, and to Ru of the surface; its sort is unchecked against measurements", "r²SCAN": 282.71, "RPBE": 282.82, "PBEsol": 282.89}, {"member": "bare Mo(110)", "note": "1s of C in C2H5, bonded to 2 H and C, and to 3 Mo of the surface; its sort is unchecked against measurements", "r²SCAN": 284.6, "RPBE": 284.64, "PBEsol": 284.72}, {"member": "Mo(110), with half a layer of O in threefold hollows (2×1)", "note": "1s of C in C2H5, bonded to 2 H and C, and to 2 Mo of the surface; its sort is unchecked against measurements", "r²SCAN": 283.57, "RPBE": 283.66, "PBEsol": 283.75}, {"member": "bare W(110)", "note": "1s of C in C2H5, bonded to 2 H and C, and to 3 W of the surface; its sort is unchecked against measurements", "r²SCAN": 284.99, "RPBE": 285.03, "PBEsol": 285.11}], "agreement": {"margin": 0.1, "all methods": {"on_each_member's_sign": {"agree": 6, "disagree": 0}, "on_each_pair's_order": {"agree": 15, "disagree": 0}}, "RPBE against r²SCAN": {"on_each_member's_sign": {"agree": 6, "disagree": 0}, "on_each_pair's_order": {"agree": 15, "disagree": 0}, "mean_difference": 0.0767, "mean_absolute_difference_as_percent_of_the_mean_size": 0.0, "mean_absolute_difference_in_changes_between_members_as_percent_of_their_mean_size": 4.7}, "PBEsol against r²SCAN": {"on_each_member's_sign": {"agree": 6, "disagree": 0}, "on_each_pair's_order": {"agree": 15, "disagree": 0}, "mean_difference": 0.162, "mean_absolute_difference_as_percent_of_the_mean_size": 0.1, "mean_absolute_difference_in_changes_between_members_as_percent_of_their_mean_size": 4.7}}}, {"quantity": "shift from free GaEt3's C bonded to 2 H, C and Ga, in eV", "methods_and_checks": ["Plane-wave PAW DFT in VASP 6.6.1, as the difference of total energies with and without a core hole, corrected on a surface for the hole's periodic images. Each functional takes the same structure, which r²SCAN+rVV10 in our DFT code relaxed, mostly from a learned potential's proposal. Each element's binding energies are tied to one measured line, so the functionals' agreement on their size shows little, and it's their changes between members that test them. The runs have a frozen core, and on our test molecules r²SCAN's 2p shifts of Al, Si, P and S were on average 6 to 7% larger than all-electron PySCF's, by up to 0.6 eV, and some metals' were off by as large a share or more. A small shift whose initial- and final-state parts nearly cancel can be off by a larger one. A member with unlike atoms of an element gives the sort that its note names. Unless the quantity names an element, that atom can be of another element from one member to the next, as the one that binds comes first. Outside metals each face has its own zero, its vacuum level, so a change of binding energy between faces includes that of their potentials, and spectra wouldn't show it as it stands. Members can differ in their site and coverage, and their own records have the known errors."], "members": [{"member": "bare Co(0001)", "note": "1s of C in C2H5, bonded to 2 H and C, and to 3 Co of the surface; counted from free GaEt3's C bonded to 2 H, C and Ga; its sort is unchecked against measurements", "r²SCAN": -0.57, "RPBE": -0.63, "PBEsol": -0.38}, {"member": "bare Ru(0001)", "note": "1s of C in C2H5, bonded to 2 H and C, and to 3 Ru of the surface; counted from free GaEt3's C bonded to 2 H, C and Ga; its sort is unchecked against measurements", "r²SCAN": 0.02, "RPBE": -0.07, "PBEsol": 0.17}, {"member": "Ru(0001), with a quarter layer of O in hcp hollows (2×2)", "note": "1s of C in C2H5, bonded to 2 H and C, and to Ru of the surface; counted from free GaEt3's C bonded to 2 H, C and Ga; its sort is unchecked against measurements", "r²SCAN": -1.56, "RPBE": -1.61, "PBEsol": -1.41}, {"member": "bare Mo(110)", "note": "1s of C in C2H5, bonded to 2 H and C, and to 3 Mo of the surface; counted from free GaEt3's C bonded to 2 H, C and Ga; its sort is unchecked against measurements", "r²SCAN": -0.25, "RPBE": -0.36, "PBEsol": -0.14}, {"member": "Mo(110), with half a layer of O in threefold hollows (2×1)", "note": "1s of C in C2H5, bonded to 2 H and C, and to 2 Mo of the surface; counted from free GaEt3's C bonded to 2 H, C and Ga; its sort is unchecked against measurements", "r²SCAN": -0.82, "RPBE": -0.89, "PBEsol": -0.7}, {"member": "bare W(110)", "note": "1s of C in C2H5, bonded to 2 H and C, and to 3 W of the surface; counted from free GaEt3's C bonded to 2 H, C and Ga; its sort is unchecked against measurements", "r²SCAN": 0.42, "RPBE": 0.27, "PBEsol": 0.42}], "agreement": {"margin": 0.1, "all methods": {"on_each_member's_sign": {"agree": 5, "disagree": 0, "too_close_to_tell": 1}, "on_each_pair's_order": {"agree": 15, "disagree": 0}}, "RPBE against r²SCAN": {"on_each_member's_sign": {"agree": 5, "disagree": 0, "too_close_to_tell": 1}, "on_each_pair's_order": {"agree": 15, "disagree": 0}, "mean_difference": -0.0883, "mean_absolute_difference_as_percent_of_the_mean_size": 14.6, "mean_absolute_difference_in_changes_between_members_as_percent_of_their_mean_size": 5.3}, "PBEsol against r²SCAN": {"on_each_member's_sign": {"agree": 5, "disagree": 0, "too_close_to_tell": 1}, "on_each_pair's_order": {"agree": 15, "disagree": 0}, "mean_difference": 0.12, "mean_absolute_difference_as_percent_of_the_mean_size": 19.8, "mean_absolute_difference_in_changes_between_members_as_percent_of_their_mean_size": 8.6}}}, {"quantity": "shift from free GaEt3's C bonded to 3 H and C, in eV", "methods_and_checks": ["Plane-wave PAW DFT in VASP 6.6.1, as the difference of total energies with and without a core hole, corrected on a surface for the hole's periodic images. Each functional takes the same structure, which r²SCAN+rVV10 in our DFT code relaxed, mostly from a learned potential's proposal. Each element's binding energies are tied to one measured line, so the functionals' agreement on their size shows little, and it's their changes between members that test them. The runs have a frozen core, and on our test molecules r²SCAN's 2p shifts of Al, Si, P and S were on average 6 to 7% larger than all-electron PySCF's, by up to 0.6 eV, and some metals' were off by as large a share or more. A small shift whose initial- and final-state parts nearly cancel can be off by a larger one. A member with unlike atoms of an element gives the sort that its note names. Unless the quantity names an element, that atom can be of another element from one member to the next, as the one that binds comes first. Outside metals each face has its own zero, its vacuum level, so a change of binding energy between faces includes that of their potentials, and spectra wouldn't show it as it stands. Members can differ in their site and coverage, and their own records have the known errors."], "members": [{"member": "bare Co(0001)", "note": "1s of C in C2H5, bonded to 3 H and C; counted from free GaEt3's C bonded to 3 H and C; its sort is unchecked against measurements", "r²SCAN": -0.88, "RPBE": -1.05, "PBEsol": -0.86}, {"member": "bare Ru(0001)", "note": "1s of C in C2H5, bonded to 3 H and C; counted from free GaEt3's C bonded to 3 H and C; its sort is unchecked against measurements", "r²SCAN": -0.61, "RPBE": -0.72, "PBEsol": -0.54}, {"member": "Ru(0001), with a quarter layer of O in hcp hollows (2×2)", "note": "1s of C in C4H10Ga, bonded to 3 H and C; counted from free GaEt3's C bonded to 3 H and C; its sort is unchecked against measurements", "r²SCAN": -1.01, "RPBE": -1.14, "PBEsol": -0.97}, {"member": "bare Mo(110)", "note": "1s of C in C2H5, bonded to 3 H and C, and to Mo of the surface; counted from free GaEt3's C bonded to 3 H and C; its sort is unchecked against measurements", "r²SCAN": -0.65, "RPBE": -0.79, "PBEsol": -0.58}, {"member": "Mo(110), with half a layer of O in threefold hollows (2×1)", "note": "1s of C in C2H5, bonded to 3 H and C; counted from free GaEt3's C bonded to 3 H and C; its sort is unchecked against measurements", "r²SCAN": -0.98, "RPBE": -1.08, "PBEsol": -0.95}, {"member": "bare W(110)", "note": "1s of C in C2H5, bonded to 3 H and C, and to W of the surface; counted from free GaEt3's C bonded to 3 H and C; its sort is unchecked against measurements", "r²SCAN": -0.11, "RPBE": -0.3, "PBEsol": -0.14}], "agreement": {"margin": 0.1, "all methods": {"on_each_member's_sign": {"agree": 6, "disagree": 0}, "on_each_pair's_order": {"agree": 11, "disagree": 0, "too_close_to_tell": 4}}, "RPBE against r²SCAN": {"on_each_member's_sign": {"agree": 6, "disagree": 0}, "on_each_pair's_order": {"agree": 11, "disagree": 0, "too_close_to_tell": 4}, "mean_difference": -0.14, "mean_absolute_difference_as_percent_of_the_mean_size": 19.8, "mean_absolute_difference_in_changes_between_members_as_percent_of_their_mean_size": 11.0}, "PBEsol against r²SCAN": {"on_each_member's_sign": {"agree": 6, "disagree": 0}, "on_each_pair's_order": {"agree": 12, "disagree": 0, "too_close_to_tell": 3}, "mean_difference": 0.0333, "mean_absolute_difference_as_percent_of_the_mean_size": 6.1, "mean_absolute_difference_in_changes_between_members_as_percent_of_their_mean_size": 11.3}}}, {"quantity": "shift from the substrate's own line, of a surface atom that the species has changed, in eV", "methods_and_checks": ["Plane-wave PAW DFT in VASP 6.6.1, as the difference of total energies with and without a core hole, corrected on a surface for the hole's periodic images. Each functional takes the same structure, which r²SCAN+rVV10 in our DFT code relaxed, mostly from a learned potential's proposal. Each element's binding energies are tied to one measured line, so the functionals' agreement on their size shows little, and it's their changes between members that test them. The runs have a frozen core, and on our test molecules r²SCAN's 2p shifts of Al, Si, P and S were on average 6 to 7% larger than all-electron PySCF's, by up to 0.6 eV, and some metals' were off by as large a share or more. A small shift whose initial- and final-state parts nearly cancel can be off by a larger one. A member with unlike atoms of an element gives the sort that its note names. Unless the quantity names an element, that atom can be of another element from one member to the next, as the one that binds comes first. Outside metals each face has its own zero, its vacuum level, so a change of binding energy between faces includes that of their potentials, and spectra wouldn't show it as it stands. Members can differ in their site and coverage, and their own records have the known errors."], "members": [{"member": "bare Co(0001)", "note": "2p3/2 of surface Co bonded to 9 Co, and to C of the species; its own record has a doubt; its sort is unchecked against measurements", "r²SCAN": -0.06, "RPBE": -0.12, "PBEsol": -0.13}, {"member": "bare Ru(0001)", "note": "3d5/2 of surface Ru bonded to 9 Ru, and to C of the species; its sort is unchecked against measurements", "r²SCAN": -0.23, "RPBE": -0.22, "PBEsol": -0.21}, {"member": "Ru(0001), with a quarter layer of O in hcp hollows (2×2)", "note": "3d5/2 of surface Ru bonded to 9 Ru, and to C of the species; its sort is unchecked against measurements", "r²SCAN": -0.43, "RPBE": -0.4, "PBEsol": -0.39}, {"member": "bare Mo(110)", "note": "3d5/2 of surface Mo bonded to H and 10 Mo, and to 2 C of the species; its sort is unchecked against measurements", "r²SCAN": -0.03, "RPBE": -0.05, "PBEsol": -0.04}, {"member": "Mo(110), with half a layer of O in threefold hollows (2×1)", "note": "3d5/2 of surface Mo bonded to O and 10 Mo, and to C of the species; its sort is unchecked against measurements", "r²SCAN": 0.28, "RPBE": 0.23, "PBEsol": 0.23}, {"member": "bare W(110)", "note": "4f7/2 of surface W bonded to H and 10 W, and to C and Ga of the species; its sort is unchecked against measurements", "r²SCAN": -0.11, "RPBE": -0.11, "PBEsol": -0.1}], "agreement": {"margin": 0.1, "all methods": {"on_each_member's_sign": {"agree": 3, "disagree": 0, "too_close_to_tell": 3}, "on_each_pair's_order": {"agree": 11, "disagree": 0, "too_close_to_tell": 4}}, "RPBE against r²SCAN": {"on_each_member's_sign": {"agree": 4, "disagree": 0, "too_close_to_tell": 2}, "on_each_pair's_order": {"agree": 11, "disagree": 0, "too_close_to_tell": 4}, "mean_difference": -0.015, "mean_absolute_difference_as_percent_of_the_mean_size": 14.9, "mean_absolute_difference_in_changes_between_members_as_percent_of_their_mean_size": 15.5}, "PBEsol against r²SCAN": {"on_each_member's_sign": {"agree": 3, "disagree": 0, "too_close_to_tell": 3}, "on_each_pair's_order": {"agree": 11, "disagree": 0, "too_close_to_tell": 4}, "mean_difference": -0.01, "mean_absolute_difference_as_percent_of_the_mean_size": 17.5, "mean_absolute_difference_in_changes_between_members_as_percent_of_their_mean_size": 18.6}}}]}